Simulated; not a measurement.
{"formula": "Ba2MgAu4In3", "space_group": "P-4m2", "property": "electric field gradients and quadrupole couplings", "method": {"name": "r²SCAN", "program": "dft", "known_error": "These runs use's own PAW data, which differ from the ground state's."}, "notes": ["The gradients are for atoms at rest. Vzz is the tensor's principal value of largest size. A coupling is the size of eQVzz/h, for the isotope's tabulated quadrupole moment Q (Stone, IAEA, INDC(NDS)-0833, 2021). A site's number counts its element's sites in the structure's order.", "Spin–orbit coupling is left out, which can move the gradients at and beside Au and In. In our tests it moved some heavy elements' by next to nothing, and Bi's in Bi₂Se₃ by over half."], "caution": "Some of these results are doubtful; see the notes after them.", "values": {"sites": {"Ba": {"Vzz_1e21_V_per_m2": -1.64, "asymmetry": 0.26, "isotope": "137Ba", "quadrupole_coupling_size_MHz": 9.35, "highest_NQR_line_MHz": 4.73}, "Mg": {"Vzz_1e21_V_per_m2": 1.54, "asymmetry": 0.0, "isotope": "25Mg", "quadrupole_coupling_size_MHz": 7.42, "highest_NQR_line_MHz": 2.23}, "Au1": {"Vzz_1e21_V_per_m2": 11.4, "asymmetry": 0.0, "Vzz_axis": "along c", "isotope": "197Au", "quadrupole_coupling_size_MHz": 151, "highest_NQR_line_MHz": 75.3}, "Au2": {"Vzz_1e21_V_per_m2": 7.77, "asymmetry": 0.0, "Vzz_axis": "along c", "isotope": "197Au", "quadrupole_coupling_size_MHz": 103, "highest_NQR_line_MHz": 51.4}, "Au3": {"Vzz_1e21_V_per_m2": 15.2, "asymmetry": 0.63, "Vzz_axis": "at right angles to c", "isotope": "197Au", "quadrupole_coupling_size_MHz": 201, "highest_NQR_line_MHz": 107}, "In1": {"Vzz_1e21_V_per_m2": 4.71, "asymmetry": 0.0, "isotope": "115In", "quadrupole_coupling_size_MHz": 87.9, "highest_NQR_line_MHz": 14.6}, "In2": {"Vzz_1e21_V_per_m2": -1.78, "asymmetry": 0.33, "isotope": "115In", "quadrupole_coupling_size_MHz": 33.2, "highest_NQR_line_MHz": 5.48}}}, "structure": {"cell": {"a": 4.929, "c": 10.785}, "sites": [["Ba", "2g", 0, 0.5, 0.2587], ["Mg", "1a", 0, 0, 0], ["Au", "1c", 0.5, 0.5, 0.5], ["Au", "1d", 0, 0, 0.5], ["Au", "2g", 0, 0.5, 0.8785], ["In", "1b", 0.5, 0.5, 0], ["In", "2g", 0, 0.5, 0.6228]], "relaxed_in": "r²SCAN", "starting_structure": "a calculated one from the Alexandria database"}, "ground_state": {"method": "r²SCAN", "program": "dft", "energy_above_hull_meV_per_atom": 31, "magnetic_order": "none"}, "notes_on_the_results": {"notes": ["By Löwdin's projections in the DFT code, Au1's d orbitals hold 9.68 electrons, and dxy + dx²−y² − (dxz + dyz)/2 − dz² is −0.01, with z along the axis of Vzz; Au2's d orbitals hold 9.68 electrons, and dxy + dx²−y² − (dxz + dyz)/2 − dz² is 0.00, with z along the axis of Vzz; Au3's d orbitals hold 9.70 electrons, and dxy + dx²−y² − (dxz + dyz)/2 − dz² is −0.04, with z along the axis of Vzz. These counts move charge from anions to cations, so they compare only between sites with like neighbours, and to about 0.03 electron. A positive imbalance makes Vzz more positive, but uneven p orbitals, which aren't counted, often outweigh it.", "The gradient at Au1, Au2 and Au3 is less sure than the known error says. Those of linear gold(I) were 11 to 38% too small, and those of square-planar gold(III) up to 1.9 mm/s off, most of all where the measured one is near zero.", "At Ba, Mg, In1 and In2, a coarser mesh of k-points may change the gradient by up to a quarter, or by 0.04 × 10²¹ V/m² where it is small."]}, "run_times": {"this_property": ["r²SCAN single point with electric field gradients (10 atoms, 1,440 k-points): 2.2 min on 4 vCPUs (Intel Xeon).", "r²SCAN single point with electric field gradients on a coarser k-mesh as a check (10 atoms, 726 k-points): 90 s on 4 vCPUs (Intel Xeon).", "r²SCAN single point (10 atoms, 384 k-points): 54 s on 4 vCPUs (AMD EPYC).", "Together these used 18 vCPU-minutes."]}}